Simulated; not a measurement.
{"formula": "La3PS6", "space_group": "Cmc2_1", "property": "Bader charges", "method": {"name": "r²SCAN+rVV10, with Bader's analysis of the density", "program": "our DFT code", "known_error": "In our tests on over 100 crystals, our DFT code's and VASP's mean charges of an element differed by 0.01 e in the median, and by about 0.3 e at most, in perchlorates, where our DFT code's match a calculation with all the electrons."}, "notes": ["Sites are numbered by element in the order of the structure's list, and are given only where an element's atoms differ by 0.05 e or more.", "A Bader charge is not an oxidation state: in a salt it's usually smaller, and in an alloy it also counts how the atoms share the space.", "Our own script averages the atoms' charges, and gives any maximum of the density on a bond between two like atoms of a non-metal or metalloid to those atoms.", "The remaining notes are on the crystal's structure and ground state.", "The gap in r²SCAN+rVV10 is typically 20 to 30% too narrow, by our tests."], "structure": {"cell": {"a": 10.975, "b": 13.495, "c": 7.263}, "sites": [["La", "4a", 0, 0.1037, 0], ["La", "8b", 0.1888, 0.3972, 0.0626], ["P", "4a", 0, 0.3225, 0.6488], ["S", "4a", 0, 0.281, 0.2038], ["S", "4a", 0, 0.4664, 0.7911], ["S", "8b", 0.153, 0.2478, 0.7661], ["S", "8b", 0.1618, 0.0193, 0.2818]], "relaxed_in": "r²SCAN+rVV10", "starting_structure": "a calculated one from the Alexandria database"}, "values": {"mean_charges_e": {"La": 1.94, "P": 0.87, "S": -1.11}, "charges_of_unlike_sites_e": {"S1": -1.19, "S2": -0.99, "S3": -0.98, "S4": -1.27}, "mean_basin_volumes_Å3": {"La": 21.6, "P": 19.5, "S": 30.8}}, "ground_state": {"method": "r²SCAN+rVV10", "program": "our DFT code", "energy_above_hull_meV_per_atom": 111, "magnetic_order": "none"}, "run_times": {"this_property": ["Our DFT code, r²SCAN+rVV10 single point with Bader charges (20 atoms, 105 k-points): 26 s on 16 vCPUs (AMD EPYC)."]}}